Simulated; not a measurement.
{"formula": "CaGaO(BO3)", "space_group": "Ccc2", "property": "lattice thermal conductivity", "of": {"temperature_K": 600}, "method": {"name": "the phonons' Boltzmann equation with three-phonon, four-phonon and isotope scattering, and wave-like tunnelling between branches, on forces from r²SCAN", "program": "The DFT code, phono3py 4.13 and FourPhonon 1.3, with our own scripts for the force constants", "known_error": "In our test of r²SCAN near 300 K on 7 crystals with such strongly damped phonons, it was typically a factor of 1.4 from the measured value, and mostly too low."}, "notes": ["The conductivity is a mean over directions, for the perfect lattice as it is at 0 K, whether or not that survives to this temperature.", "The force constants were fitted to the forces in 70 randomly displaced supercells, with Born charges found by perturbation theory with r²SCAN.", "The strongest bonds set the cubic forces' share, which says little of a loosely held atom.", "The carriers' medians are weighted by the heat that each mode carries, and that of the free path needn't be the product of the other two. These medians follow whichever modes still carry the heat, so more scattering can raise them.", "Branches are counted from the lowest at each wavevector.", "The phonons' mesh has 210 wavevectors, and a listed mode's share of the heat is that of all its equivalent wavevectors together. The modes nearest Γ also stand for the longer waves that the mesh misses, so their shares, and those of the lowest frequencies, depend on the mesh. The four-phonon rates are sampled at random, so the lifetime and share of a mode that is scattered mostly that way can be far off.", "Tunnelling between branches is in the conductivity, and is left out of the shares of the heat and of the medians.", "The grains' walls are taken to scatter every phonon. The values by axis within one grain have the bulk crystal's tunnelling.", "An element's sites are numbered in the order in which the structure lists them.", "Wavevectors q are in the reciprocal axes of the conventional cell. After ≡ comes the shortest equivalent one.", "The remaining notes are on the crystal's structure and ground state.", "The gap in r²SCAN is typically 20 to 30% too narrow, by our tests."], "caution": "Some of these results are doubtful; see the notes after them.", "structure": {"cell": {"a": 8.302, "b": 15.485, "c": 5.846}, "sites": [["Ca", "8d", 0.1421, 0.0909, 0], ["Ga", "8d", 0.0178, 0.2941, 0.2731], ["B", "8d", 0.24, 0.3917, 0.5401], ["O", "8d", 0.0368, 0.2288, 0.0182], ["O", "8d", 0.129, 0.0569, 0.5735], ["O", "8d", 0.1528, 0.3701, 0.7333], ["O", "8d", 0.1971, 0.3641, 0.3229]], "relaxed_in": "r²SCAN", "starting_structure": "a measured one from the Crystallography Open Database"}, "values": {"conductivity_W_per_m_K": 1.9, "conductivity_by_axis_W_per_m_K": {"a": 1.9, "b": 1.7, "c": 2.2}, "isotopically_pure_conductivity_W_per_m_K": 1.9, "conductivity_in_100_nm_grains_W_per_m_K": 1.7, "conductivity_by_axis_within_one_100_nm_grain_W_per_m_K": {"a": 1.6, "b": 1.4, "c": 2.0}, "frequency_below_which_heat_is_carried_in_100_nm_grains_cm-1": {"50%": 56, "90%": 212}, "percent_of_heat_by_the_lowest_three_branches_in_100_nm_grains": 72, "lattice_thermal_diffusivity_mm2_per_s": 0.72, "isochoric_heat_capacity_MJ_per_m3_K": 2.68, "heat_carriers": {"median_free_path_nm": 15, "median_speed_km_per_s": 2.9, "median_lifetime_ps": 4.7, "percent_of_heat_capacity_that_carries_half_the_heat": 0.55}, "frequency_below_which_heat_is_carried_cm-1": {"50%": 51, "90%": 181}, "percent_of_heat_by_frequency_cm-1": {"0 to 50": 48, "50 to 100": 34, "100 to 150": 6, "150 to 200": 4, "200 to 250": 2, "250 to 300": 2, "over 300": 5}, "percent_of_heat_by_branch": {"1": 29, "2": 34, "3": 15, "4": 2, "5": 1, "6": 2, "7 to 84": 18}, "modes_that_carry_the_most_heat": [{"branch": 2, "at": "q = (0, 1/3, 0)", "equivalent_wavevectors": 2, "frequency_cm-1": 22, "speed_km_per_s": 3.2, "lifetime_ps": 33, "percent_of_heat": 4.5}, {"branch": 2, "at": "q = (1/5, 0, 0)", "equivalent_wavevectors": 2, "frequency_cm-1": 26, "speed_km_per_s": 3.2, "lifetime_ps": 23, "percent_of_heat": 3.8}, {"branch": 1, "at": "q = (1/5, 0, 0)", "equivalent_wavevectors": 2, "frequency_cm-1": 23, "speed_km_per_s": 2.9, "lifetime_ps": 25, "percent_of_heat": 3.4}, {"branch": 2, "at": "q = (1/5, 0, 1/7)", "equivalent_wavevectors": 4, "frequency_cm-1": 38, "speed_km_per_s": 3.2, "lifetime_ps": 12, "percent_of_heat": 3.3}, {"branch": 2, "at": "q = (1/5, 1/3, 1/7)", "equivalent_wavevectors": 8, "frequency_cm-1": 48, "speed_km_per_s": 3.2, "lifetime_ps": 7.2, "percent_of_heat": 3.3}, {"branch": 2, "at": "q = (0, 1/3, 1/7)", "equivalent_wavevectors": 4, "frequency_cm-1": 40, "speed_km_per_s": 3.5, "lifetime_ps": 8.8, "percent_of_heat": 2.8}, {"branch": 1, "at": "q = (1/5, 1/3, 0)", "equivalent_wavevectors": 4, "frequency_cm-1": 26, "speed_km_per_s": 2.5, "lifetime_ps": 17, "percent_of_heat": 2.7}, {"branch": 1, "at": "q = (1/5, 1/3, 1/7)", "equivalent_wavevectors": 8, "frequency_cm-1": 34, "speed_km_per_s": 2.8, "lifetime_ps": 7.2, "percent_of_heat": 2.7}], "heat_capacity_weighted_anharmonic_linewidth_percent_of_frequency": 5.6, "cubic_forces_at_classical_thermal_displacements_percent_of_harmonic": 20, "four_phonon_percent_of_heat_carrying_phonons_scattering": 25, "tunnelling_percent_of_conductivity": 34}, "ground_state": {"method": "r²SCAN", "program": "dft", "energy_above_hull_meV_per_atom": 10, "magnetic_order": "none"}, "notes_on_the_results": {"notes": ["The conductivity would be 25% higher without four-phonon scattering, and unchanged in the relaxation-time approximation.", "Our own correction for the longest sound waves, which phono3py's mesh samples poorly, gives 12% of the conductivity.", "Tunnelling isn't calculated again for the mean values without four-phonon scattering, with one isotope of each element and in grains, but is held at 0.65 W/(m K).", "By the fitted force constants, the lowest optical mode at Γ is 72 cm⁻¹, moving the atoms mostly along c, with 57% of its kinetic energy on Ga, 29% on O (12% on O1) and 10% on Ca; and the lowest mode of the waves that double the cell, at the zone-boundary point q = (1, 0, 0) ≡ (0, 1, 0), is 39 cm⁻¹, moving the atoms mostly along c, with 39% of its kinetic energy on O (13% on O2), 35% on Ga and 19% on Ca. Under 40 cm⁻¹ the fit can be off by tens of cm⁻¹, and can hide a weak instability.", "At 600 K its phonons are strongly damped. Heat then also shifts their frequencies, which is left out, and can change the value by a third or more.", "A separate calculation of its harmonic spectrum, by frozen waves, found no imaginary mode at its own wavevectors."]}, "run_times": {"this_property": ["Drawing of randomly displaced supercells: 4 s on 4 vCPUs (AMD EPYC).", "r²SCAN single point, 66 runs: from 16 s (84 atoms, 4 k-points) to 4.5 min (140 atoms, 4 k-points) on 4 vCPUs, summing to 68 min.", "r²SCAN single point, 4 runs (140 atoms): from 3 s (4 k-points) to 4 s (6 k-points) on one H100 GPU, summing to 13 s.", "r²SCAN single point, 4 runs: from 9 s (84 atoms, 4 k-points) to 47 s (140 atoms, 6 k-points) on 16 vCPUs, summing to 90 s.", "r²SCAN DFPT permittivity and Born charges with their ground state (28 atoms, 24 k-points, further k-points of its own for the field's response): 76 s on 4 vCPUs (Intel Xeon 6975P-C).", "phono3py and FourPhonon, phonon Boltzmann transport with three-phonon scattering and randomly sampled four-phonon processes, after a fit of force constants to given forces (28 atoms, 210 three-phonon q-points): 7.1 min on 16 vCPUs (AMD EPYC).", "Together these used 6.9 vCPU-hours and 13 s of an H100."]}}